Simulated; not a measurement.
{"formula": "Ti2Ta3B6", "space_group": "Cmmm", "property": "orbital make-up of the electronic states", "method": {"name": "r²SCAN, with Löwdin's projections of the states", "program": "our DFT code", "known_error": "In our tests on 61 crystals, our DFT code and VASP agreed within 0.05 eV on a centre and 1 point on a share nine times in ten, but another choice of orbitals often changes a share by 10 to 60% of itself, and typically moves a centre by 0.1 eV, or by 0.3 for an early metal's d and 0.7 for a metal's p."}, "notes": ["Our DFT code projects the states on free atoms' orbitals, made orthogonal by Löwdin's method, and our own script averages over energy, so counts and shares are approximate.", "A shell's centre is the mean energy of the middle 80% of its filled states, over all its element's atoms, and its marks are the means around their 10% and 90% points. Its count includes its share of the bonds, so a formally empty shell has one too.", "Energies are from the Fermi level, and states are counted down to −17 eV. A shell may have gaps between its marks, so its centre is a mean and needn't be a level. Weight in a distant band can pull a mark far out, and the centre too.", "Densities of states are of both spins, and are converged to about 5%, except beside narrow peaks and in dips. Those at the Fermi level are averaged over about 0.1 eV, so beside a steep edge they take in its tail.", "The rest of the states lies in shells that aren't named, such as most elements' outer s, or in no orbital, as between the atoms. Most metals' empty p shells aren't projected on, so their neighbours' counts and shares take in part of that weight.", "These states are calculated without spin–orbit coupling, which would split Ta 5d."], "structure": {"cell": {"a": 3.092, "b": 22.497, "c": 3.27}, "sites": [["Ti", "4i", 0, 0.3864, 0], ["Ta", "2a", 0, 0, 0], ["Ta", "4j", 0, 0.1931, 0.5], ["B", "4i", 0, 0.2727, 0], ["B", "4j", 0, 0.0822, 0.5], ["B", "4j", 0, 0.4597, 0.5]], "relaxed_in": "r²SCAN", "starting_structure": "a calculated one from the Open Quantum Materials Database"}, "values": {"filled_shells": {"Ti 3d": {"electrons_per_atom": 2.9, "centre_eV": -2.28, "lower_mark_eV": -5.9, "upper_mark_eV": -0.6}, "Ta 5d": {"electrons_per_atom": 3.9, "centre_eV": -3.35, "lower_mark_eV": -8.2, "upper_mark_eV": -0.9}, "B 2p": {"electrons_per_atom": 2.6, "centre_eV": -4.74, "lower_mark_eV": -9.3, "upper_mark_eV": -2.1}}, "states_at_the_fermi_level_per_eV_per_atom": 0.18, "mean_states_per_eV_per_atom_in_ranges_from_the_fermi_level": {"−1.5 to 0 eV": 0.37, "−0.3 to 0 eV": 0.21, "0 to 0.3 eV": 0.16, "0 to 1.5 eV": 0.26}, "shares_at_the_fermi_level_percent": {"Ta 5d": 44, "Ti 3d": 40, "B 2p": 13, "the rest": 3}, "states_at_the_fermi_level_per_eV_per_atom_of_its_element": {"Ti 3d": 0.4, "Ta 5d": 0.29, "B 2p": 0.041}}, "ground_state": {"method": "r²SCAN", "program": "our DFT code", "energy_above_hull_meV_per_atom": 26, "magnetic_order": "none"}, "notes_on_the_results": {"notes": ["Within 1.5 eV of the Fermi level the density of states, per eV and atom and averaged over about 0.1 eV, is highest (0.72) at −1.20 eV. It stays above half of that from −1.63 to −0.93 eV, which reaches beyond those 1.5 eV. Within 1.5 eV of the Fermi level it is lowest (0.14) at +0.25 eV."]}, "run_times": {"this_property": ["Our DFT code, r²SCAN single point with density of states (11 atoms, 1,584 k-points, 8,820-point k-mesh for the density of states): 60 s on 16 vCPUs (AMD EPYC)."]}}